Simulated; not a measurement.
{"formula": "WRu6Al5", "space_group": "Cmmm", "property": "surface energy and work function", "of": {"face": "(0 0 1)", "terminations": ["3 Al, with 3 Ru at 1.50 Å beneath it as cut", "3 Ru, with WAl2 at 1.51 Å beneath it as cut"]}, "method": {"name": "r²SCAN on a slab", "program": "dft", "known_error": "In our r²SCAN tests, work functions were 0.2 eV too low on average and up to 0.7 (37 faces of 16 crystals), and five elements' mean surface energies within 21% of measurement; compounds' are untested."}, "notes": ["The surface stress is rough: in our test on one face of a metal, it went from 0.8 to 1.9 N/m with the mesh and the thickness.", "The cut breaks 44.4 Ru–Al (2.58 to 2.61 Å), 11.1 Ru–Ru (2.99 Å), 7.4 Al–Al (3.01 Å) and 3.7 W–Al (3.01 Å) bonds per nm², for the two new faces together.", "The slab's two sides differ, so its energy and stress are their means, and any pair of numbers is in the order of the terminations.", "The slab is bare and stoichiometric. A learned potential (PET-OMat) chose its cut and starting positions, from which r²SCAN relaxed it, with its middle held. A reconstruction may have been missed, and no other thickness was tried.", "The values leave out spin–orbit coupling."], "values": {"mean_surface_energy_J_per_m2": 2.84, "work_function_eV": [2.88, 4.09], "mean_tensile_surface_stress_averaged_over_directions_N_per_m": 0.9, "outer_atoms_move_out_from_slab_middle_A": [{"Al": -0.15}, {"Ru": -0.13}]}, "structure": {"cell": {"a": 4.251, "b": 12.709, "c": 6.013}, "sites": [["W", "2a", 0, 0, 0], ["Ru", "4l", 0, 0.5, 0.2513], ["Ru", "8n", 0, 0.1666, 0.2513], ["Al", "2d", 0, 0, 0.5], ["Al", "4i", 0, 0.332, 0], ["Al", "4j", 0, 0.3344, 0.5]], "relaxed_in": "r²SCAN", "starting_structure": "a calculated one from the Alexandria database", "slab": {"atoms": 24, "thickness_A": 12.0, "surface_cell": {"a": 4.25, "b": 6.7, "gamma": 108.5}}}, "ground_state": {"method": "r²SCAN", "program": "dft", "energy_above_hull_meV_per_atom": 0, "magnetic_order": "none"}, "notes_on_the_results": {"notes": ["Another cut of this face gives 2.95 J/m²."]}, "run_times": {"this_property": ["The learned potential PET-OMat, first guess at the structure, which DFT may not use (12 atoms): 6 s on 4 vCPUs (AMD EPYC).", "The learned potential PET-OMat, screening and relaxations of candidate slabs, 3 runs (at most 112 atoms): from 38 s (1 face) to 3.0 min (14 faces) on 16 vCPUs (AMD EPYC), summing to 4.5 min.", "r²SCAN relaxation in a fixed cell, 6 runs (cell with vacuum): from 11 s (24 atoms, 54 k-points, 4 steps) to 5.2 min (72 atoms, 20 k-points, 6 steps) on 16 vCPUs, summing to 10 min.", "r²SCAN single point, 12 runs: from 16 s (24 atoms, 715 k-points) to 4.4 min (72 atoms, 42 k-points, cell with vacuum) on 16 vCPUs, summing to 17 min.", "Together these used 8.6 vCPU-hours.", "These runs were for 6 cuts of its faces together."]}}